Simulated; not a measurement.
{"formula": "BiCuPdSe3", "space_group": "P2_12_12_1", "property": "point defect", "of": {"defect": "Pd vacancy"}, "method": {"name": "HSE06 supercell at one k-point, with the atoms held where r²SCAN left them after a search in PBEsol, and corrected for its size", "program": "VASP 6.6.1, with our DFT code for the band gap and the permittivities, and pydefect 0.10.1 for the correction"}, "notes": ["Charges from +2 to −2 were calculated, in a supercell of 48 atoms whose images lie 9.5 Å apart. There, at one mean-value k-point, away from Γ, VASP relaxed 29 defect structures with PBEsol, and then, with r²SCAN, the best at each charge that the defect held. A relaxation stops, often at its first step in the second functional, once it is predicted to gain under 4 meV more in the first or 8 meV in the second, and that gain is counted. One that runs out of steps may have up to 50 meV left. The size correction (after Kumagai and Oba) uses a static permittivity of 29 to 35 by axis, from our DFT code's perturbation theory with r²SCAN. That functional gives this crystal a direct gap of only 0.53 eV, so the permittivity is a rough one, from a coarse k-mesh that avoids the points of high symmetry.", "The remaining notes are on the crystal's structure and ground state.", "r²SCAN puts Cu's and Ag's filled d levels too high, so such a compound's gap is typically 0.6 to 1.1 eV too narrow, and can close."], "caution": "Some of these results are doubtful; see the notes after them.", "structure": {"cell": {"a": 5.125, "b": 8.054, "c": 13.437}, "sites": [["Bi", "4a", 0.0879, 0.1216, 0.1326], ["Cu", "4a", 0.0301, 0.1147, 0.4393], ["Pd", "4a", 0.0068, 0.6342, 0.7503], ["Se", "4a", 0.2284, 0.1331, 0.9124], ["Se", "4a", 0.2331, 0.6331, 0.9142], ["Se", "4a", 0.2463, 0.3822, 0.7026]], "relaxed_in": "r²SCAN", "starting_structure": "a measured one from the Crystallography Open Database"}, "values": {"host_band_gap_eV": 1.0, "further_charges_may_be_stable": true}, "ground_state": {"method": "r²SCAN", "program": "our DFT code", "energy_above_hull_meV_per_atom": 0, "magnetic_order": "none"}, "notes_on_the_results": {"notes": ["VASP then ran HSE06 on five of the defect's structures and on the perfect cell, with the atoms held. Those are the states that were stable in r²SCAN or might become so, and the hybrid hasn't tested any other charge. The valence-band top is the perfect cell's highest level, moved by r²SCAN's step from its k-point to the true top, and the gap of 1.0 eV is HSE06's by our DFT code. These values leave out spin–orbit coupling, which narrows the ground state's gap by 0.09 eV.", "As the Fermi level rises through the gap, the defect's charge goes from +2 to 0, then −2. (+2/0) lies 0.10 eV above the valence-band top and 0.91 eV below the conduction-band bottom. It takes more than one electron at once (negative U), and there the charge +1 lies 0.54 eV higher. (0/−2) lies 0.60 eV above the valence-band top and 0.40 eV below the conduction-band bottom. It takes more than one electron at once, but there the charge −1 lies 0.03 eV higher, so near that a negative U isn't shown.", "Counting from the valence-band top, the study from r²SCAN's energies, in the same gap, has (+2/0) at 0.20 eV; (0/−2) at 0.45 eV.", "At a charge of −2, its 4 nearest Se (at first 2.46 to 2.50 Å away) move about 0.05 Å inwards. At a charge of 0, one Se atom nearby moves 1.4 Å towards the site, and then has 1 Se at 2.39 Å and 1 Bi at 2.84 Å. At a charge of +2, one Se atom nearby moves 2.7 Å, into the empty site, and then has 3 Se at 2.46 to 2.72 Å.", "At a charge of 0 or above, the vacancy's holes can bond the anions around it in many ways. So further starting structures brought those anions together, or moved one towards the empty site. The most promising new structures, if any, were also relaxed in r²SCAN, and count where it finds them clearly lower. A still lower one isn't ruled out. That near the valence-band top, and at so high a charge, (+2/0) may not lie in the gap at all, given the error of the correction for the cell's size.", "At a charge of +2 it has in effect become Se on Pd's site beside a vacancy of Se. No barrier to that change was calculated, so a plain vacancy may persist, with other levels. Only the nearest neighbours are listed, so longer bonds may be left out.", "The remaining notes are on the crystal's structure and ground state.", "The ground state's band edges weren't searched for again with spin–orbit coupling, so its gap with that may be too wide."], "on_the_method": {"known_error": "This sort of defect wasn't checked systematically, but donors' levels deeper than 0.1 eV were 0.3 eV from measured ones on average, and anion vacancies' 0.5 eV."}}, "run_times": {"this_property": ["Our DFT code, HSE06 single point with band energies (24 atoms, 30 k-points, bands at 9 k-points): 12 min on 32 vCPUs (AMD EPYC).", "Our DFT code, r²SCAN single point with band energies (24 atoms, 54 k-points, bands at 4 k-points): 23 s on 16 vCPUs (AMD EPYC).", "Our DFT code, r²SCAN DFPT permittivity and Born charges with their ground state (24 atoms, 30 k-points): 36 min on 16 vCPUs (AMD EPYC).", "Our DFT code, r²SCAN DFPT Γ-point phonons with their ground state (24 atoms, 30 k-points): 6.2 h on 16 vCPUs (AMD EPYC).", "pydefect, finite-size charge corrections, 27 runs: 2 to 3 s each on 4 vCPUs (AMD EPYC), summing to 67 s.", "Its runs, timed or not, include those on the perfect crystal, and the semilocal search for the defect's structures."]}}